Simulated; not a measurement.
{"formula": "MgSnAs2", "space_group": "I-42d", "property": "band gap's change with temperature", "method": {"name": "the non-adiabatic theory of Allen, Heine and Cardona, with r²SCAN's electrons and harmonic phonons from displaced atoms in a supercell, and a learned potential's thermal expansion", "program": "VASP 6.6.1, with our DFT code for the Born charges, the electronic permittivity and the expansion's effect on the gap; UPET 0.3.1 for the learned potentials; phonopy 4.13.0 to test the phonons; and our own scripts for the force constants, the longest polar waves, Fröhlich's estimate and the expansion", "known_error": "In our tests on tetrahedral group IV, III–V and II–VI semiconductors, 12 slopes near 300 K were typically 12% off measurement, mostly too gentle, and 15 zero-point shifts 40% off (most against the values in Miglio et al., arXiv:2011.12765), mostly too large in size, but other crystals may err far more: in LiH the method missed nearly all of the gap's measured fall from 0 to 300 K."}, "notes": ["Each shift, and each change of the cell, is from the static crystal, whose atoms are at rest. A band edge's shift is positive upward in energy. The edges' wave vectors are the ground state's, and a real or warm crystal may order its valleys otherwise. Excitons, spin–orbit coupling and the phonons' anharmonicity are left out.", "The thermal expansion is by the quasi-harmonic approximation to first order, in the learned potential PET-OMAD, on a structure that the potential relaxed and DFT didn't. Its strains are put on the cell that is given, and DFT gives their effect on the gap.", "Such potentials' expansions are typically 10 to 20% off measurement, and sometimes far more, and they often err on which axis expands more.", "The phonons were calculated in one supercell, of 64 atoms and with one wave vector for its electrons, and interpolated to a mesh of 16×16×16, with a correction for longer polar waves.", "The interpolation has the atoms' dipoles but not their quadrupoles, which overstates the piezoelectric coupling to sound, and can steepen the gap's fall by a few hundredths of a meV/K.", "The vibrations are calculated without rVV10, in the cell that was relaxed with it.", "The real gap of some compounds of divalent Sn widens with warming. If this is such a crystal, even the slope's sign may be wrong. After our tests, and with our DFT code, this method gave PbTe +0.03 meV/K in all and −0.08 at a fixed lattice, against a measured +0.3 to +0.5 (quoted in arXiv:1809.02643).", "Fröhlich's binding, αħω, is what the field of the polar phonons alone would give a carrier at its band edge, and is only for comparison. Its mass is the square of the mean of √m over directions and over the edge's bands, a polar phonon's energy from the edge.", "The gap at 300 K is the ground state's gap without spin–orbit coupling plus the shift, so it has that gap's error."], "caution": "The crystal's structure or ground state is in some doubt; see the notes after the results.", "structure": {"cell": {"a": 6.072, "c": 11.871}, "sites": [["Mg", "4a", 0, 0, 0], ["Sn", "4b", 0, 0, 0.5], ["As", "8d", 0.2499, 0.25, 0.125]], "relaxed_in": "r²SCAN+rVV10", "starting_structure": "a calculated one from the Materials Project"}, "values": {"slope_at_300_K_meV_per_K": -0.41, "zero_point_shift_meV": -61, "shift_at_300_K_meV": -147, "change_from_0_to_300_K_meV": -86, "band_gap_at_300_K_in_r²SCAN+rVV10_eV": 0.86, "by_vibrations_at_a_fixed_lattice": {"slope_at_300_K_meV_per_K": -0.37, "zero_point_shift_meV": -42, "shift_at_300_K_meV": -127}, "by_thermal_expansion": {"slope_at_300_K_meV_per_K": -0.04, "zero_point_shift_meV": -18, "shift_at_300_K_meV": -20}, "valence_edge_at_a_fixed_lattice": {"at": "Γ", "slope_at_300_K_meV_per_K": 0.2, "zero_point_shift_meV": 24, "shift_at_300_K_meV": 70}, "conduction_edge_at_a_fixed_lattice": {"at": "Γ", "slope_at_300_K_meV_per_K": -0.17, "zero_point_shift_meV": -18, "shift_at_300_K_meV": -57}, "frohlich_coupling": {"hole": 0.25, "electron": 0.13}, "frohlich_binding_meV": {"hole": 8, "electron": 4}, "frohlich_mass_m_e": {"hole": 0.35, "electron": 0.094}, "mean_electronic_permittivity": 9.6, "mean_static_permittivity": 12.0, "mean_polar_phonon_meV": 32, "mean_phonon_meV": 22, "rms_displacement_along_one_axis_pm": {"Mg": {"0 K": 6.1, "300 K": 12.0}, "As": {"0 K": 4.4, "300 K": 10.5}, "Sn": {"0 K": 3.9, "300 K": 10.2}}, "volume_change_in_a_learned_potential_percent": {"0 K": 0.41, "300 K": 0.54}, "axes_change_at_300_K_in_a_learned_potential_percent": {"a": 0.06, "c": 0.41}}, "ground_state": {"method": "r²SCAN+rVV10", "program": "our DFT code", "energy_above_hull_meV_per_atom": 0, "band_gap_eV": 1.01, "band_gap_with_spin_orbit_eV": 0.94, "magnetic_order": "none"}, "notes_on_the_results": {"notes": ["A second learned potential, PET-MAD, gives its own expansion, likewise of a structure that it relaxed, which moves the gap by −16 meV at 0 K and −18 meV at 300 K, with a slope of −0.038 meV/K.", "Halving that mesh moves the shifts at 0 and 300 K by 5 and 2 meV, and the slope by 0.02 meV/K.", "In VASP's runs for the vibrations, the gap between the wave vectors of the ground state's edges is 1.02 eV before any shift.", "The remaining notes are on the crystal's structure and ground state.", "At its size, the gap in r²SCAN+rVV10 is typically 20 to 40% too narrow, by our tests, and can be under half the real one."]}, "run_times": {"this_property": ["Our DFT code, r²SCAN single point (8 atoms, 5×5×5 k-mesh): 8 s on 4 vCPUs (AMD EPYC).", "Our DFT code, r²SCAN DFPT permittivity and Born charges with their ground state (8 atoms, 5×5×5 k-mesh, 9×9×9 k-mesh for the density and further k-points of its own for the field's response): 2.4 min on 4 vCPUs (Intel Xeon 6975P-C).", "The learned potential PET-OMAD, relaxation, and quasi-harmonic phonons in supercells (8-atom unit cell): 2.4 min on 4 vCPUs (AMD EPYC).", "Our DFT code, r²SCAN+rVV10 single point, 7 runs (8 atoms, 200 k-points): 12 to 15 s each on 4 vCPUs (AMD EPYC), summing to 95 s.", "Our DFT code, r²SCAN+rVV10 single point with band energies, 8 runs (8 atoms): from 9 s (75 k-points, bands at 10 k-points) to 17 s (5×5×5 k-mesh, bands at 37 k-points) on 4 vCPUs (AMD EPYC), summing to 1.9 min.", "The learned potential PET-MAD, relaxation, and quasi-harmonic phonons in supercells (8-atom unit cell): 3.6 min on 4 vCPUs (AMD EPYC)."]}}